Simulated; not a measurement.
{"formula": "Cs3(NH3)4F3", "space_group": "I-43d", "property": "Pockels effect", "method": {"name": "r²SCAN perturbation theory for χ⁽²⁾, the Raman tensors, the Born charges and the vibrations at Γ, in a clamped cell at 0 K and at low optical frequency", "program": "The DFT code, with our own scripts for combining those by Veithen, Gonze and Ghosez's formula", "known_error": "In our tests on ten bulk crystals with gaps over 1.5 eV in r²SCAN, a main entry was typically 16% from the measured one and 0.6 to 1.3 times it, but three or four times off against films of AlN and GaN, and other entries were rougher."}, "notes": ["r is in Voigt's notation, with x, y and z along a, b and c. Symmetry gives the entries that aren't listed, and all change sign in the inverted crystal.", "Each largest value is over all polarisations of the light and directions of the field. The field's sense, which isn't given, is the one that makes r positive, and its parts' signs follow that.", "A field E changes the refractive index n by −n³rE/2.", "The groups that contain hydrogen are held in one orientation here. In a real crystal such groups often turn or are disordered, which can average their share of the effect away.", "A direction in square brackets is a lattice vector's.", "The remaining notes are on the crystal's structure and ground state.", "The gap in r²SCAN is typically 20 to 30% too narrow, by our tests."], "structure": {"cell": {"a": 10.267}, "sites": [["Cs", "12a", 0.375, 0, 0.25], ["N", "16c", 0.0968, 0.0968, 0.0968], ["H", "48e", 0.0195, 0.0591, 0.1471], ["F", "12b", 0.875, 0, 0.25]], "relaxed_in": "r²SCAN", "starting_structure": "a calculated one from the Materials Project"}, "values": {"largest_r_pm_per_V": 0.61, "largest_n3r_pm_per_V": 2.19, "largest_n3r_over_the_permittivity_along_the_field_pm_per_V": 0.33, "of_the_largest_r": {"light_polarised": "along [111]", "field": "along [111]", "electrons_part_pm_per_V": 0.31, "ions_part_pm_per_V": 0.31, "clamped_permittivity_along_the_field": 6.71, "vibrations_that_give_most": [{"frequency_cm-1": 106, "part_pm_per_V": -0.43, "kinetic_energy": "59% on F, 24% on N and 13% on Cs"}, {"frequency_cm-1": 96, "part_pm_per_V": 0.25, "kinetic_energy": "44% on F, 31% on N and 19% on Cs"}, {"frequency_cm-1": 596, "part_pm_per_V": 0.18, "kinetic_energy": "98% on H"}]}, "r_pm_per_V": {"r41": -0.53}, "electrons_parts_pm_per_V": {"r41": -0.27}, "ions_parts_pm_per_V": {"r41": -0.27}, "refractive_index": 1.528}, "ground_state": {"method": "r²SCAN", "program": "dft", "energy_above_hull_meV_per_atom": 0, "magnetic_order": "none"}, "notes_on_the_results": {"notes": ["The electrons' response keeps r²SCAN's own gap, which is about 5.7 eV on its k-mesh, though a mesh can miss the band edges. The cell is clamped, as above its acoustic resonances, so the part that a piezoelectric strain adds is left out.", "An assumed error of 0.06 eV/Å² in the force constants could change the largest r by about 0.13 pm/V.", "The product n³r is largest for about the same light and field as r.", "The ratio of n³r to the clamped permittivity along the field is largest for about the same light and field as r."]}, "run_times": {"this_property": ["r²SCAN DFPT Raman tensors and χ⁽²⁾ with their ground state (44 atoms, 2×2×2 k-mesh, 3×3×3 k-mesh for the density and further k-points of its own for the field's response): 66 s on 16 vCPUs (Intel Xeon).", "r²SCAN DFPT Γ-point phonons, permittivity and Born charges with their ground state (44 atoms, 3×3×3 k-mesh, further k-points of its own for the field's response): 67 s on 16 vCPUs (Intel Xeon).", "Together these used 35 vCPU-minutes."]}}